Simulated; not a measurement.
{"formula": "Cs3Ce3ThTe8", "space_group": "R-3m", "property": "orbital make-up of the electronic states", "method": {"name": "r²SCAN+rVV10, with Löwdin's projections of the states", "program": "our DFT code", "known_error": "In our tests on 61 crystals, our DFT code and VASP agreed within 0.05 eV on a centre and 1 point on a share nine times in ten, but another choice of orbitals often changes a share by 10 to 60% of itself, and typically moves a centre by 0.1 eV, or by 0.3 for an early metal's d and 0.7 for a metal's p."}, "notes": ["Our DFT code projects the states on free atoms' orbitals, made orthogonal by Löwdin's method, and our own script averages over energy, so counts and shares are approximate.", "A shell's centre is the mean energy of the middle 80% of its filled states, over all its element's atoms, and its marks are the means around their 10% and 90% points. Its count includes its share of the bonds, so a formally empty shell has one too.", "Energies are from the valence-band top, and states are counted down to −12 eV, or −17 for Cs 5p, Ce 5d, Th 6d, Te 5s and Te 5p. A shell may have gaps between its marks, so its centre is a mean and needn't be a level. Weight in a distant band can pull a mark far out, and the centre too.", "The shares of the highest filled and the lowest empty state are means over any states that are degenerate with them. Those within 0.3 eV can differ, since a flatter band nearby can outweigh that state.", "In reality the 5f states of Th are much changed by spin–orbit coupling and by correlation, which are left out, so their figures are only a rough guide.", "The rest of the states lies in shells that aren't named, such as most elements' outer s, or in no orbital, as between the atoms. Most metals' empty p shells aren't projected on, so their neighbours' counts and shares take in part of that weight.", "The empty d shell of Cs isn't projected on, so the other atoms' shares take in part of that weight.", "The d shells of Ce and Th are wide enough to take in part of the neighbours' states, so their weight in the filled states can be too high.", "The f shell of Th is empty in the free atom, so its count is mixed in from other states, and its weight in the filled states depends much on the projection.", "The remaining notes are on the crystal's structure and ground state.", "r²SCAN leaves the 4f electron of trivalent Ce at the Fermi level, which can make an insulator a metal. A partly filled 4f shell has several states in r²SCAN, and a calculation can end in one that is up to 0.1 eV per atom above the lowest.", "r²SCAN+rVV10 can choose the wrong magnetic order, or give one to a crystal that really has none."], "caution": "The crystal's structure or ground state is in some doubt; see the notes after the results.", "values": {"filled_shells": {"Cs 5p": {"electrons_per_atom": 6.0, "centre_eV": -9.06, "lower_mark_eV": -9.4, "upper_mark_eV": -8.9}, "Ce 5d": {"electrons_per_atom": 1.8, "centre_eV": null, "lower_mark_eV": null, "upper_mark_eV": -1.7}, "Ce 4f": {"electrons_per_atom": 1.2, "centre_eV": -0.16, "lower_mark_eV": -1.4, "upper_mark_eV": 0.0}, "Th 6d": {"electrons_per_atom": 2.4, "centre_eV": null, "lower_mark_eV": null, "upper_mark_eV": -1.9}, "Th 5f": {"electrons_per_atom": 0.6, "centre_eV": -1.5, "lower_mark_eV": -3.6, "upper_mark_eV": -1.1}, "Te 5s": {"electrons_per_atom": 1.7, "centre_eV": -10.54, "lower_mark_eV": -10.8, "upper_mark_eV": -9.8}, "Te 5p": {"electrons_per_atom": 4.7, "centre_eV": -2.04, "lower_mark_eV": -3.0, "upper_mark_eV": -1.2}}, "shares_within_0.3_eV_of_the_valence_band_top_percent": {"Ce 4f": 99}, "shares_within_0.3_eV_of_the_conduction_band_bottom_percent": {"Ce 4f": 88, "Ce 5d": 5, "Te 5p": 2, "Th 6d": 2, "Th 5f": 1, "the rest": 2}, "shares_of_the_highest_filled_state_percent": {"Ce 4f": 100}, "shares_of_the_lowest_empty_state_percent": {"Ce 5d": 51, "Th 6d": 24, "Te 5p": 8, "Te 5s": 1, "the rest": 17}, "other_spins_edge_below_the_valence_band_top_eV": 0.85, "other_spins_edge_above_the_conduction_band_bottom_eV": 0.1, "top_and_bottom_have_opposite_spins": false}, "structure": {"cell": {"a": 9.251, "c": 26.944}, "sites": [["Cs", "9d", 0.5, 0, 0.5], ["Ce", "9e", 0.5, 0, 0], ["Th", "3a", 0, 0, 0], ["Te", "6c", 0, 0, 0.268], ["Te", "18h", 0.164, 0.836, 0.0647]], "relaxed_in": "r²SCAN+rVV10", "starting_structure": "a calculated one from the Alexandria database"}, "ground_state": {"method": "r²SCAN+rVV10", "program": "our DFT code", "energy_above_hull_meV_per_atom": 10, "magnetic_order": "ferromagnetic", "kind_of_order_is_decided_in_this_method": false}, "notes_on_the_results": {"notes": ["Part of Ce 5d lies far down, among the s bands, which pull its lower mark down to −9.1 eV, and can pull its centre too, which comes out at −2.80 eV, so neither is given as a value.", "Part of Th 6d lies far down, among the s bands, which pull its lower mark down to −9.4 eV, and can pull its centre too, which comes out at −3.07 eV, so neither is given as a value.", "The highest energy at which Cs 5p holds most of the states is −8.78 eV, and the next band begins 5.25 eV above that.", "These states are calculated without spin–orbit coupling, which would split Ce 4f, Cs 5p, Te 5p, Th 5f and Th 6d.", "The remaining notes are on the crystal's structure and ground state.", "The magnetic order is undecided, since the lowest states are too close to rank with confidence.", "The magnetic order is in doubt, since the runs that ranked the orders may have filled the orbitals differently.", "Beside the open 4f shell of trivalent Ce, the gap in r²SCAN+rVV10 usually opens at the 4f levels, and one of this size was typically a third of HSE06's in our tests."]}, "run_times": {"this_property": ["Our DFT code, r²SCAN+rVV10 single point with density of states (15 atoms, 4×4×4 k-mesh, 8×8×8 k-mesh for the density of states, spin-polarised): 4.0 min on 16 vCPUs (Intel Xeon)."]}}